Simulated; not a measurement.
{"material": "amorphous Ta₄₀Ba₃₁Ti₁₇Ge₁₂ oxide", "nominal_atomic_percent": {"Ba": 10.73, "Ge": 4.15, "O": 65.4, "Ta": 13.84, "Ti": 5.88}, "how_its_cells_were_made": "The learned potential PET-MAD-S 1.6 cooled 6 melts of about 101 atoms (starting temperature 4200 to 4400 K) at 92 to 97 K/ps, with its pressure corrected to DFT's, to 45% of their starting temperature, and then to 300 K in a few ps. VASP, in r²SCAN+rVV10 without spin, then relaxed each glass's atoms and volume at 0 K. Springs kept the hot anions from pairing. So fast a quench leaves more disorder than a real glass has, and the composition may really crystallise or unmix.", "cell": "Number 2 of 6. One cell's values scatter about the glass's.", "atoms_in_the_cell": {"Ba": 11, "Ge": 4, "O": 66, "Ta": 14, "Ti": 6}, "structure": {"method": "A learned potential's quench, last relaxed in r²SCAN+rVV10 by our DFT code.", "cubic_cell_side_angstrom": 11.558, "positions_angstrom": {"Ba": [[6.84, 2.71, 7.6], [4.7, 10.77, 4.57], [3.16, 0.11, 8.29], [7.52, 10.46, 10.55], [0.17, 4.35, 3.97], [8.32, 6.76, 8.22], [7.2, 3.81, 3.77], [10.55, 1.18, 0.73], [4.34, 6.26, 5.34], [1.99, 7.52, 1.67], [9.16, 5.92, 0.72]], "Ge": [[0.23, 9.51, 7.66], [1.24, 4.33, 0.06], [10.31, 0.89, 7.76], [10.74, 9.33, 2.28]], "O": [[6.83, 7.46, 3.93], [0.62, 7.7, 7.22], [4.9, 2.14, 1.14], [0.22, 11.4, 7.58], [8.81, 0.02, 7.7], [11.48, 0.78, 3.87], [1.89, 5.17, 10.22], [9.18, 8.61, 3.3], [2.78, 3.66, 6.78], [0.29, 3.96, 8.2], [3.49, 10.83, 1.85], [0.67, 7.71, 10.14], [3.4, 0.59, 10.9], [4.39, 1.73, 3.78], [0.43, 9.72, 5.86], [10.36, 1.8, 9.2], [7.13, 9.51, 8.01], [8.94, 8.35, 6.12], [4.32, 9.68, 6.93], [9.52, 10.92, 5.1], [1.77, 9.49, 8.5], [4.27, 7.99, 3.12], [6.62, 9.89, 2.73], [6.55, 6.65, 1.32], [10.33, 9.14, 8.54], [1.82, 6.7, 4.69], [8.25, 2.26, 5.58], [10.85, 8.18, 0.93], [2.04, 10.82, 4.23], [8.02, 0.67, 3.41], [6.17, 7.66, 9.88], [4.16, 6.47, 0.27], [1.96, 1.64, 2.18], [11.42, 3.39, 11.1], [10.13, 5.61, 9.9], [10.78, 1.56, 6.15], [2.74, 3.62, 4.0], [5.71, 7.2, 7.21], [5.35, 4.07, 10.93], [2.46, 6.06, 7.8], [5.41, 9.11, 0.64], [7.12, 10.22, 5.3], [4.58, 4.53, 2.35], [7.82, 5.7, 5.72], [5.84, 1.76, 10.11], [0.84, 5.18, 1.51], [9.02, 5.69, 3.24], [8.46, 3.4, 10.43], [9.01, 4.1, 7.9], [0.6, 10.43, 1.68], [9.8, 2.76, 3.29], [4.92, 10.07, 9.86], [3.73, 7.84, 9.15], [2.11, 1.24, 5.9], [7.87, 1.19, 0.47], [9.61, 10.69, 2.17], [2.95, 9.08, 11.34], [10.62, 6.52, 5.13], [3.15, 2.91, 9.31], [0.24, 8.56, 3.5], [10.34, 10.53, 10.9], [2.76, 3.38, 0.48], [4.73, 1.32, 6.55], [7.1, 4.07, 1.2], [8.87, 8.13, 10.62], [5.25, 3.8, 5.61]], "Ta": [[3.84, 2.61, 5.55], [2.07, 4.35, 8.42], [8.62, 6.88, 4.61], [7.07, 2.7, 11.42], [8.26, 10.35, 3.62], [3.49, 2.79, 2.45], [10.17, 3.89, 9.29], [0.45, 7.73, 5.22], [10.57, 8.77, 10.56], [9.46, 1.42, 4.52], [0.71, 0.15, 5.43], [5.33, 8.72, 8.13], [5.91, 8.12, 2.38], [4.1, 2.35, 10.88]], "Ti": [[5.4, 5.17, 0.87], [1.9, 7.61, 8.82], [8.32, 9.99, 6.62], [4.0, 10.41, 0.04], [1.89, 11.37, 2.5], [4.7, 7.89, 10.81]]}}, "density": {"method": "The volume that VASP's r²SCAN+rVV10 gave after the learned potential's quench.", "known_error": "It was 4% from the measured density (root mean square) in 45 oxide glasses and dense films.", "g_per_cm3": 6.11}, "thermal_conductivity": {"method": "Calculated by the harmonic theory of Allen and Feldman, in r²SCAN+rVV10 without spin, by our plane-wave PAW DFT code. That relaxed the cell's atoms again at its volume, to 0.003 eV/Å, and found its force constants by perturbation theory, at 500 eV and Γ. They were interpolated to 4×4×4 wavevectors, with the long-ranged forces of the Born charges. A mode's diffusivity sums its couplings to the others by the heat flux, and we gave that sum's delta function a Gaussian's standard deviation of 0.99 meV, which is four spacings of the lower half of the modes. The modes have Bose–Einstein statistics, and the structure is frozen at every temperature. Anharmonicity, the long free paths of sound waves, any electrons' heat and a film's interfaces are left out.", "known_error": "It usually reads low, and it failed its check on films. For about 55 bulk oxide glasses at room temperature, it gave a median 0.8 of the measured value, and 0.65 to 1.1 for eight in ten. About a quarter of those were measured as diffusivities, which we multiplied by our own heat capacities. For 19 oxide and nitride films the median was 0.8 too, but that range was 0.5 to 1.6, and it predicted the changes between one laboratory's films no better than assuming none. In–Zn and In–Ga–Zn oxides read 0.45 to 0.75, and no oxide of Hf or Zr could be checked. Other temperatures are nearly unchecked, and the cold values can be much lower still, as Si₃N₄'s was at 100 K.", "at_300_k_w_per_m_k": 0.549, "along_x_y_and_z_at_300_k_w_per_m_k": [0.519, 0.545, 0.583], "by_temperature_w_per_m_k": {"100 K": 0.313, "150 K": 0.404, "200 K": 0.468, "250 K": 0.515, "300 K": 0.549, "400 K": 0.593, "500 K": 0.618, "600 K": 0.634}}, "dielectric_response": {"method": "Perturbation theory in r²SCAN+rVV10 by our DFT code, on a shifted 2×2×2 mesh, with the ions' part from the harmonic modes at Γ. One soft mode can dominate that part in a cell.", "known_error": "These weren't themselves checked against measurements. In 356 oxide cells both constants were a median 2% above those of a method in VASP, whose static constant erred by about 25% against measured oxides. That one was 1.6 to 1.8 times too high for five of nine films with much La or Zr, and only 0.4 to 0.6 of the four highest measured constants, those of Nb₂O₅, SrTa₂O₆, LaLuO₃ and a bismuth borate.", "electronic_dielectric_constant": 3.75, "static_dielectric_constant": 16.1, "mean_born_charges_e": {"Ba": 2.85, "Ge": 3.55, "O": -2.23, "Ta": 5.38, "Ti": 4.43}}, "run_times": ["r²SCAN+rVV10 relaxation, perturbation theory with a field and Allen–Feldman sums in our DFT code (101 atoms): 631 s on 16 vCPUs (AMD EPYC)."]}